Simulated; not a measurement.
{"material": "amorphous Ta₄₀Ba₃₁Ti₁₇Ge₁₂ oxide", "nominal_atomic_percent": {"Ba": 10.73, "Ge": 4.15, "O": 65.4, "Ta": 13.84, "Ti": 5.88}, "how_its_cells_were_made": "The learned potential PET-MAD-S 1.6 cooled 6 melts of about 101 atoms (starting temperature 4200 to 4400 K) at 92 to 97 K/ps, with its pressure corrected to DFT's, to 45% of their starting temperature, and then to 300 K in a few ps. VASP, in r²SCAN+rVV10 without spin, then relaxed each glass's atoms and volume at 0 K. Springs kept the hot anions from pairing. So fast a quench leaves more disorder than a real glass has, and the composition may really crystallise or unmix.", "cell": "Number 3 of 6. One cell's values scatter about the glass's.", "atoms_in_the_cell": {"Ba": 11, "Ge": 4, "O": 66, "Ta": 14, "Ti": 6}, "structure": {"method": "A learned potential's quench, last relaxed in r²SCAN+rVV10 by our DFT code.", "cubic_cell_side_angstrom": 11.545, "positions_angstrom": {"Ba": [[3.88, 8.55, 6.28], [9.77, 2.29, 7.83], [1.73, 4.06, 7.91], [3.8, 0.91, 4.64], [8.92, 10.83, 10.69], [7.32, 5.48, 11.51], [4.57, 8.02, 2.09], [2.8, 11.38, 1.07], [0.07, 8.03, 10.59], [10.76, 0.27, 4.16], [5.69, 3.7, 7.19]], "Ge": [[1.9, 5.58, 0.77], [3.84, 5.96, 9.88], [9.44, 9.28, 2.03], [0.58, 11.52, 10.07]], "O": [[8.45, 4.88, 2.44], [6.85, 6.93, 2.16], [2.53, 6.99, 3.81], [11.39, 3.58, 9.67], [2.85, 2.7, 0.84], [4.11, 4.54, 9.02], [5.14, 11.36, 6.78], [1.23, 7.15, 1.36], [9.49, 5.91, 10.24], [7.5, 1.47, 6.39], [8.91, 4.84, 7.44], [7.41, 4.34, 4.95], [0.73, 10.49, 11.43], [9.91, 5.03, 4.56], [11.34, 0.45, 6.7], [1.39, 8.4, 7.03], [3.3, 4.85, 5.81], [7.56, 2.18, 2.43], [3.44, 3.31, 3.25], [1.64, 1.24, 3.21], [11.11, 3.01, 3.0], [9.16, 8.47, 8.95], [4.98, 6.0, 4.0], [4.02, 9.99, 8.74], [9.55, 2.99, 0.68], [3.54, 9.18, 11.44], [3.74, 7.39, 8.78], [7.35, 2.63, 9.3], [7.74, 10.88, 8.36], [0.68, 4.34, 0.83], [11.18, 6.78, 8.21], [3.4, 5.3, 1.59], [5.87, 4.32, 2.27], [5.68, 10.37, 1.65], [0.6, 1.76, 0.82], [4.98, 6.81, 10.93], [8.62, 10.92, 1.97], [9.1, 2.28, 4.32], [7.02, 0.78, 0.07], [10.79, 1.11, 10.15], [8.25, 10.44, 5.45], [5.02, 1.4, 1.93], [2.3, 9.57, 3.18], [0.16, 3.07, 5.97], [2.19, 5.96, 10.6], [6.41, 9.07, 10.04], [7.37, 6.76, 4.99], [9.44, 7.23, 6.38], [3.48, 1.96, 7.18], [11.01, 9.48, 5.92], [5.48, 3.33, 11.38], [2.45, 10.92, 6.72], [0.0, 7.53, 4.34], [6.57, 0.34, 3.94], [1.38, 4.54, 3.49], [8.69, 8.61, 3.44], [2.07, 0.58, 9.32], [5.84, 9.04, 4.29], [5.57, 2.65, 4.87], [6.7, 8.97, 6.82], [11.16, 9.44, 2.47], [4.91, 1.05, 9.42], [0.03, 10.25, 8.9], [9.39, 8.62, 0.46], [7.3, 6.82, 8.49], [0.62, 5.71, 5.99]], "Ta": [[4.53, 8.73, 10.0], [9.2, 3.2, 2.56], [3.64, 0.41, 8.14], [6.77, 0.2, 1.97], [3.23, 5.19, 4.05], [1.44, 2.82, 2.29], [0.62, 10.41, 7.09], [7.49, 8.71, 4.9], [11.43, 7.47, 6.29], [7.04, 11.22, 6.72], [1.09, 8.2, 3.0], [6.75, 5.58, 3.38], [9.31, 6.46, 8.55], [4.55, 3.16, 1.53]], "Ti": [[6.22, 1.93, 10.4], [11.16, 2.89, 11.26], [7.15, 2.03, 4.48], [8.66, 5.49, 5.72], [0.04, 4.34, 4.83], [7.41, 8.63, 8.54]]}}, "density": {"method": "The volume that VASP's r²SCAN+rVV10 gave after the learned potential's quench.", "known_error": "It was 4% from the measured density (root mean square) in 45 oxide glasses and dense films.", "g_per_cm3": 6.13}, "thermal_conductivity": {"method": "Calculated by the harmonic theory of Allen and Feldman, in r²SCAN+rVV10 without spin, by our plane-wave PAW DFT code. That relaxed the cell's atoms again at its volume, to 0.003 eV/Å, and found its force constants by perturbation theory, at 500 eV and Γ. They were interpolated to 4×4×4 wavevectors, with the long-ranged forces of the Born charges. A mode's diffusivity sums its couplings to the others by the heat flux, and we gave that sum's delta function a Gaussian's standard deviation of 0.96 meV, which is four spacings of the lower half of the modes. The modes have Bose–Einstein statistics, and the structure is frozen at every temperature. Anharmonicity, the long free paths of sound waves, any electrons' heat and a film's interfaces are left out.", "known_error": "It usually reads low, and it failed its check on films. For about 55 bulk oxide glasses at room temperature, it gave a median 0.8 of the measured value, and 0.65 to 1.1 for eight in ten. About a quarter of those were measured as diffusivities, which we multiplied by our own heat capacities. For 19 oxide and nitride films the median was 0.8 too, but that range was 0.5 to 1.6, and it predicted the changes between one laboratory's films no better than assuming none. In–Zn and In–Ga–Zn oxides read 0.45 to 0.75, and no oxide of Hf or Zr could be checked. Other temperatures are nearly unchecked, and the cold values can be much lower still, as Si₃N₄'s was at 100 K.", "cautions": ["Some of these results are doubtful; see the notes after them."], "at_300_k_w_per_m_k": 0.54, "along_x_y_and_z_at_300_k_w_per_m_k": [0.579, 0.518, 0.524], "by_temperature_w_per_m_k": {"100 K": 0.314, "150 K": 0.401, "200 K": 0.463, "250 K": 0.507, "300 K": 0.54, "400 K": 0.584, "500 K": 0.609, "600 K": 0.625}, "notes_on_the_results": {"cautions": ["In this cell, some interpolated modes away from Γ are imaginary, and are left out."]}}, "dielectric_response": {"method": "Perturbation theory in r²SCAN+rVV10 by our DFT code, on a shifted 2×2×2 mesh, with the ions' part from the harmonic modes at Γ. One soft mode can dominate that part in a cell.", "known_error": "These weren't themselves checked against measurements. In 356 oxide cells both constants were a median 2% above those of a method in VASP, whose static constant erred by about 25% against measured oxides. That one was 1.6 to 1.8 times too high for five of nine films with much La or Zr, and only 0.4 to 0.6 of the four highest measured constants, those of Nb₂O₅, SrTa₂O₆, LaLuO₃ and a bismuth borate.", "electronic_dielectric_constant": 3.75, "static_dielectric_constant": 17.3, "mean_born_charges_e": {"Ba": 2.87, "Ge": 3.44, "O": -2.23, "Ta": 5.46, "Ti": 4.19}}, "run_times": ["r²SCAN+rVV10 relaxation, perturbation theory with a field and Allen–Feldman sums in our DFT code (101 atoms): 672 s on 16 vCPUs (AMD EPYC)."]}